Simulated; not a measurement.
{"formula": "CuMg14CoO16", "space_group": "Pmmm", "property": "electric field gradients and quadrupole couplings", "method": {"name": "r²SCAN+U (U = 2.3 eV on Co)", "program": "dft", "known_error": "In our tests on 74 crystals, none a known magnet or with a U, 83 quadrupole couplings lay typically 10% from the measured ones, but small ones can be far off, and in four salts with nearly degenerate d orbitals Fe's Mössbauer splittings were mostly 1.6 to 3 times too large."}, "notes": ["The gradients are for atoms at rest. Vzz is the tensor's principal value of largest size. A coupling is the size of eQVzz/h, for the isotope's tabulated quadrupole moment Q (Stone, IAEA, INDC(NDS)-0833, 2021). A site's number counts its element's sites in the structure's order.", "The gradients are those of the magnetic state, whose order, uneven filling of the orbitals or slight distortion can give a site a gradient or an asymmetry that the structure's symmetry forbids. Where it makes a site's atoms differ, the largest is given. An NQR line leaves out the hyperfine field of that order, which would split it.", "The remaining notes are on the crystal's structure and ground state.", "r²SCAN binds monovalent Cu in oxides too weakly against divalent Cu and the metal, by about 0.1 eV for each Cu atom in our test against measurement. So it makes Cu₂O unstable against CuO and Cu, though the real one is stable.", "r²SCAN+U can choose the wrong magnetic order, or give one to a crystal that really has none."], "caution": "Some of these results are doubtful; see the notes after them.", "values": {"sites": {"Cu": {"Vzz_1e21_V_per_m2": -18.7, "asymmetry": 0.89, "Vzz_axis": "along b (towards a neighbouring O)", "isotope": "63Cu", "quadrupole_coupling_size_MHz": 99.5, "highest_NQR_line_MHz": 55.9}, "Mg1": {"Vzz_1e21_V_per_m2": -1.04, "asymmetry": 0.31, "isotope": "25Mg", "quadrupole_coupling_size_MHz": 4.98, "highest_NQR_line_MHz": 1.47}, "Mg2": {"Vzz_1e21_V_per_m2": 0.76, "asymmetry": 0.89, "isotope": "25Mg", "quadrupole_coupling_size_MHz": 3.66, "highest_NQR_line_MHz": 0.986}, "Mg3": {"Vzz_1e21_V_per_m2": 0.33, "asymmetry": 0.04, "isotope": "25Mg", "quadrupole_coupling_size_MHz": 1.58, "highest_NQR_line_MHz": 0.474}, "Mg4": {"Vzz_1e21_V_per_m2": 0.38, "asymmetry": 0.97, "isotope": "25Mg", "quadrupole_coupling_size_MHz": 1.84, "highest_NQR_line_MHz": 0.489}, "Mg5": {"Vzz_1e21_V_per_m2": 0.153, "asymmetry": 0.5, "isotope": "25Mg", "quadrupole_coupling_size_MHz": 0.737, "highest_NQR_line_MHz": 0.212}, "Mg6": {"Vzz_1e21_V_per_m2": 0.49, "asymmetry": 0.39, "isotope": "25Mg", "quadrupole_coupling_size_MHz": 2.38, "highest_NQR_line_MHz": 0.695}, "Mg7": {"Vzz_1e21_V_per_m2": 0.39, "asymmetry": 0.43, "isotope": "25Mg", "quadrupole_coupling_size_MHz": 1.89, "highest_NQR_line_MHz": 0.548}, "Co": {"Vzz_1e21_V_per_m2": 10.2, "asymmetry": 0.39, "isotope": "59Co", "quadrupole_coupling_size_MHz": 104, "highest_NQR_line_MHz": 21.9}, "O1": {"Vzz_1e21_V_per_m2": 6.66, "asymmetry": 0.1, "isotope": "17O", "quadrupole_coupling_size_MHz": 4.12, "highest_NQR_line_MHz": 1.23}, "O2": {"Vzz_1e21_V_per_m2": 4.22, "asymmetry": 0.3, "isotope": "17O", "quadrupole_coupling_size_MHz": 2.61, "highest_NQR_line_MHz": 0.77}, "O3": {"Vzz_1e21_V_per_m2": -0.44, "asymmetry": 0.97, "isotope": "17O", "quadrupole_coupling_size_MHz": 0.273, "highest_NQR_line_MHz": 0.073}, "O4": {"Vzz_1e21_V_per_m2": 0.34, "asymmetry": 0.43, "isotope": "17O", "quadrupole_coupling_size_MHz": 0.211, "highest_NQR_line_MHz": 0.061}, "O5": {"Vzz_1e21_V_per_m2": 0.76, "asymmetry": 0.24, "isotope": "17O", "quadrupole_coupling_size_MHz": 0.473, "highest_NQR_line_MHz": 0.14}, "O6": {"Vzz_1e21_V_per_m2": 2.28, "asymmetry": 0.27, "isotope": "17O", "quadrupole_coupling_size_MHz": 1.41, "highest_NQR_line_MHz": 0.418}, "O7": {"Vzz_1e21_V_per_m2": 6.58, "asymmetry": 0.07, "isotope": "17O", "quadrupole_coupling_size_MHz": 4.07, "highest_NQR_line_MHz": 1.22}, "O8": {"Vzz_1e21_V_per_m2": -0.35, "asymmetry": 0.04, "isotope": "17O", "quadrupole_coupling_size_MHz": 0.219, "highest_NQR_line_MHz": 0.066}, "O9": {"Vzz_1e21_V_per_m2": 0.21, "asymmetry": 0.59, "isotope": "17O", "quadrupole_coupling_size_MHz": 0.132, "highest_NQR_line_MHz": 0.037}}}, "structure": {"cell": {"a": 4.201, "b": 8.484, "c": 8.366}, "sites": [["Cu", "1a", 0, 0, 0], ["Mg", "1e", 0, 0.5, 0], ["Mg", "1g", 0, 0.5, 0.5], ["Mg", "2o", 0.5, 0.2507, 0], ["Mg", "2p", 0.5, 0.2497, 0.5], ["Mg", "2s", 0.5, 0, 0.2476], ["Mg", "2t", 0.5, 0.5, 0.2497], ["Mg", "4u", 0, 0.2506, 0.2475], ["Co", "1c", 0, 0, 0.5], ["O", "1b", 0.5, 0, 0], ["O", "1d", 0.5, 0, 0.5], ["O", "1f", 0.5, 0.5, 0], ["O", "1h", 0.5, 0.5, 0.5], ["O", "2m", 0, 0.2606, 0], ["O", "2n", 0, 0.2494, 0.5], ["O", "2q", 0, 0, 0.2428], ["O", "2r", 0, 0.5, 0.2525], ["O", "4v", 0.5, 0.2486, 0.2504]], "relaxed_in": "r²SCAN+U (U = 2.3 eV on Co)", "starting_structure": "a calculated one from the Materials Project"}, "ground_state": {"method": "r²SCAN+U", "program": "dft", "energy_above_hull_meV_per_atom": 14, "magnetic_order": "antiferromagnetic"}, "notes_on_the_results": {"notes": ["By Löwdin's projections, Cu's d orbitals hold 9.38 electrons, and dxy + dx²−y² − (dxz + dyz)/2 − dz² is −0.49, with z along the axis of Vzz. These counts move charge from anions to cations, so they compare only between sites with like neighbours, and to about 0.03 electron. A positive imbalance makes Vzz more positive, but uneven p orbitals, which aren't counted, often outweigh it.", "Where the asymmetry is near 1, Vzz's sign and axis say little.", "The remaining notes are on the crystal's structure and ground state.", "The electrons with a U may settle in several states, and this is the lowest that a search found in this cell.", "The crystal has moments on Cu, which has no U, and in our tests on such compounds the gap in r²SCAN+U was typically a third of HSE06's."]}, "run_times": {"this_property": ["r²SCAN+U single point with electric field gradients (64 atoms, 250 k-points, spin-polarised): 7.8 min on 32 vCPUs (AMD EPYC).", "r²SCAN+U single point (64 atoms, 250 k-points, spin-polarised): 5.8 min on 32 vCPUs (Intel Xeon).", "Together these used 7.3 vCPU-hours."]}}